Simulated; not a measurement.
{"formula": "Cs2ZnSn3Se8", "space_group": "P2_12_12_1", "property": "relaxed structure and ground state", "method": {"name": "rVV10", "program": "VASP 6.6.1", "in_general": "The crystal is relaxed with density functional theory in VASP, a plane-wave PAW code, using rVV10, a nonlocal van der Waals functional, with spin. DFT starts from a learned potential's guess (PET-MAD or PET-OMat) where that lies near the starting structure, and from the starting structure too where the guess goes far. A few collinear magnetic orders are tried wherever a moment survives, and the relaxation keeps the starting symmetry unless such an order lowers it. All this is at 0 K, for perfectly ordered crystals, without zero-point energy, spin–orbit coupling or a Hubbard U. VASP gives the energies, forces and stresses, and our own optimiser moves the atoms and the cell, with the stress corrected for the finite cutoff."}, "structure": {"cell": {"a": 7.909, "b": 12.564, "c": 18.686}, "sites": [["Cs", "4a", 0.2135, 0.1795, 0.1587], ["Cs", "4a", 0.2513, 0.1198, 0.5506], ["Zn", "4a", 0.0126, 1.0014, 0.3432], ["Sn", "4a", 0.0018, 0.4878, 0.6499], ["Sn", "4a", 0.2175, 0.4235, 0.9847], ["Sn", "4a", 0.2476, 0.4388, 0.3221], ["Se", "4a", 0.0107, 0.1238, 0.959], ["Se", "4a", 0.0155, 0.1295, 0.745], ["Se", "4a", 0.0393, 0.8911, 0.23], ["Se", "4a", 0.0454, 0.8718, 0.4453], ["Se", "4a", 0.232, 0.6273, 0.1582], ["Se", "4a", 0.2162, 0.3568, 0.8515], ["Se", "4a", 0.2313, 0.6288, 0.9555], ["Se", "4a", 0.2459, 0.1369, 0.3514]], "relaxed_in": "rVV10", "starting_structure": "a measured one from the Crystallography Open Database", "before_relaxation": {"space_group": "P2_12_12_1", "cell": {"a": 7.815, "b": 12.653, "c": 18.375}, "sites": [["Cs", "4a", 0.2308, 0.1818, 0.1561], ["Cs", "4a", 0.2489, 0.1285, 0.5534], ["Zn", "4a", 0.015, 0.9987, 0.3469], ["Sn", "4a", 0.0018, 0.4866, 0.6508], ["Sn", "4a", 0.2285, 0.4298, 0.9851], ["Sn", "4a", 0.2385, 0.4483, 0.3186], ["Se", "4a", 0.0099, 0.1189, 0.9552], ["Se", "4a", 0.0125, 0.1146, 0.7405], ["Se", "4a", 0.0327, 0.8893, 0.2356], ["Se", "4a", 0.0377, 0.8777, 0.4527], ["Se", "4a", 0.2321, 0.62, 0.1561], ["Se", "4a", 0.2399, 0.357, 0.8555], ["Se", "4a", 0.2422, 0.6245, 0.9492], ["Se", "4a", 0.2482, 0.1313, 0.3517]]}}, "values": {"volume_Å3_per_atom": 33.16, "density_g_per_cm3": 4.72, "formation_energy_eV_per_atom": -0.657, "band_gap_eV": 0.78, "least_direct_gap_eV": 0.78, "magnetic_order": "none"}, "measured": ["Measured at an unlisted temperature: a = 7.815 Å, b = 12.653 Å and c = 18.375 Å (Morris et al., Chemistry of Materials, 2013; COD 4001812). The relaxed volume is 2.2% larger. In the measured cell, the relaxed fractional coordinates put every atom within 0.21 Å of its measured place."], "notes_on_the_results": {"notes": ["Relaxed Cs₂ZnSn₃Se₈: space group P2_12_12_1, 56 atoms in the primitive cell, 33.16 Å³ per atom, 4.72 g/cm³", "Neighbours: Cs1 has 10 Se at 3.65 to 4.47 Å, 1 Cs at 4.28 Å, 2 Zn at 4.41 and 4.42 Å and 2 Sn at 4.47 Å [1 more Se at 4.72 Å]. Cs2 has 9 Se at 3.63 to 4.10 Å. Zn has 4 Se at 2.50 to 2.54 Å [ZnSe₄ tetrahedron, angles 98 to 120°]. Sn1, Sn2 and Sn3 have 4 Se at 2.54 to 2.66 Å [SnSe₄ tetrahedron, angles 96 to 118°]. Se1 and Se7 have 2 Sn at 2.62 to 2.66 Å (83 to 97° apart) and 3 Cs at 3.63 to 4.12 Å. Se2 and Se6 have 2 Sn at 2.61 to 2.65 Å (84 to 95° apart) and 2 Cs at 3.83 to 4.08 Å. Se3 and Se4 have 1 Zn at 2.52 to 2.54 Å, 1 Sn at 2.54 Å (Zn–Se–Sn 97 to 98°) and 3 Cs at 3.72 to 4.47 Å. Se5 has 1 Zn at 2.50 Å, 1 Sn at 2.56 Å (Zn–Se–Sn 106°) and 1 Cs at 3.76 Å. Se8 has 1 Zn at 2.51 Å, 1 Sn at 2.56 Å (Zn–Se–Sn 100°) and 2 Cs at 3.65 and 3.73 Å. The shortest Sn–Sn distance is 3.51 Å and Zn–Sn 3.79 Å.", "DFT ends in this structure both from the starting structure and from a learned potential's guess.", "Formation energy: −0.657 eV per atom, from bcc Cs (space group Im-3m), hcp Zn (space group P6_3/mmc), grey Sn (space group Fd-3m) and trigonal Se (space group P3_121).", "Magnetism: no moments survive from a start with parallel spins.", "Band gap (rVV10): 0.78 eV, direct, at Γ."]}, "run_times": {"this_calculation": ["The learned potential PET-MAD, first guess at the structure, which DFT may not use (56 atoms): 26 s on 4 vCPUs (AMD EPYC).", "VASP, rVV10 single point, 5 runs (56 atoms): from 17 min (4 k-points, spin-polarised, light settings) to 27 min (16 k-points) on 32 vCPUs, summing to 1.8 h.", "The learned potential PET-OMat, finite-difference Hessian to precondition DFT's relaxation, 3 runs (56 atoms): 15 to 25 s each on 4 vCPUs, summing to 65 s.", "VASP, rVV10 relaxation, 3 runs (56 atoms): from 27 min (4 k-points, 3 steps) to 88 min (6 k-points, 8 steps) on 32 vCPUs (AMD EPYC), summing to 2.9 h.", "VASP, rVV10 single point with band energies (56 atoms, 12 k-points, bands at 43 k-points): 2.3 h on 32 vCPUs (Intel Xeon).", "Together these used 225 vCPU-hours."]}}